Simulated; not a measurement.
{"material": "ZrO2 with Ti on 6.25% of the cation sites, as a (111) film at 0% biaxial strain", "wanted": "its permittivity, stiffness and piezoelectric constants", "series": ["Fluorite oxides with 2 Ti on cation sites, in a cell of 32 formula units, as a (111) film at 0% strain: the host changes", "ZrO2 with 2 X on cation sites, in a cell of 32 formula units, as a (111) film at 0% strain: the element X changes", "ZrO2 with n Ti on cation sites, in a cell of 32 formula units, as a (111) film at 0% strain: the number n changes", "ZrO2 with 2 Ti on cation sites, in a cell of 32 formula units, as a (111) film: the strain changes"], "method": "Plane-wave PAW DFT in our DFT code, at 0 K, in a neutral periodic cell of 32 formula units, Zr30Ti2O64, with a smooth cutoff centred at 570 eV (510 in HSE06). Structures were searched with the learned potential PET-MAD, and relaxed on the forces of r²SCAN+rVV10. The cations are in one fixed quasi-random arrangement. The search for the tetragonal phase leans against forms in which Hf and Zr lose their eighth bond, so such a form can lie lower. The film is a bulk cell with no surfaces, whose plane is held at this strain from the same composition's stress-free polar phase (positive is tensile). It can stretch and shear out of that plane. The other phases are clamped to that plane, each in the lowest of the orientations that fit it best. One that wasn't found may last in an orientation that fits less well. Values in r²SCAN, PBEsol and LDA are each relaxed again in that functional, on its own lattice. Gaps are between the last filled and the first empty level on four k-points that include Γ, after a search for lower electronic states, and HSE06's are on the r²SCAN+rVV10 structures. Optical permittivities and Born charges are by perturbation theory, on k-points that our DFT code refines. The ions' harmonic response, the stiffness and the Berry phases are by finite differences on the k-point (¼, ¼, ¼).", "definitions": "Permittivities are relative and at fixed strain, stiffnesses are at fixed field, and piezoelectric constants are the proper ones. All are those of one domain, with no part from moving walls, hopping defects or a change of phase. Axes 1, 2 and 3 are x, y and z, which lie along or near each cell's a, b and c. In the polar phase a is the long axis, and c points along the polarisation as counted from the fluorite structure. The tetragonal phase has a cell like the fluorite's, and its fourfold axis is that of its largest shift, which is usually a. d33f is along the normal of the film, with the plane across it clamped. A mean is a third of the trace. Stiffnesses are the slopes of the stress in the strained state, and C13 is that of σ3. The effective polar frequency is that at which one vibration with all the Born charges' strength would give the ions' part of the permittivity. The shifts are means along axis 3, for a field or a strain along it, and linearity is tested only there. Coordinations are Hoppe's effective ones.", "known_errors": ["Mean errors of r²SCAN+rVV10 against measurements at room temperature, with marks that were set beforehand: monoclinic and polar fluorites' static permittivity, 17% on 4 values (mark 25%); bulk yttria-stabilised zirconia's static permittivity, 21% on 4 values (mark 20%) and 44% on 1 change with doping, which misses; doped tetragonal and cubic films' static permittivity, 41% on 6 values (mark 25%), which misses; yttria-stabilised zirconia's optical permittivity, 9% on 1 value (mark 10%).", "For HfO2 and its alloys alone, the sizes were off by these amounts: static permittivity −31 to +145% (8 values).", "For ZrO2 and its alloys alone, the sizes were off by these amounts: static permittivity −11 to +27% (6 values); optical permittivity +9% (1 value).", "Laboratories differ by up to about half on these permittivities. Stiffnesses, piezoelectric constants, strained films and uncompensated vacancies weren't checked against measurements.", "Against denser k-meshes, in one or two doped cells, the semilocal permittivities, stiffnesses and e33 moved by 0.2% at most, and the shears' e by under 2%, but the one k-point splits tetragonal HfO2's two equal principal values by up to 6%.", "In 16 polar cells VASP, along our DFT code's patterns of shifts, differed on average by 2.9% in the ions' part of ε33, 3.7% in e33 and 0.6% in C33.", "In 3 doped hafnias, the standard deviation between two or three quasi-random arrangements was 0 to 2% in the monoclinic phase's mean static permittivity, 1 to 5% in the polar one's, 18 to 39% in the tetragonal one's and 7 to 43% in e33.", "In 5 doped zirconias, the standard deviation between two or three quasi-random arrangements was 0 to 1% in the monoclinic phase's mean static permittivity, 1 to 10% in the polar one's, 2 to 7% in the tetragonal one's and 3 to 32% in e33."], "doubts": ["Some of these results are doubtful; see the notes after them."], "phases": {"polar orthorhombic (Pca2₁)": {"mean_static_permittivity": {"r²SCAN+rVV10": 27.6, "r²SCAN": 28.3, "PBEsol": 29.0, "LDA": 26.4}, "static_permittivity_normal_to_the_film": {"r²SCAN+rVV10": 27.1, "r²SCAN": 28.3, "PBEsol": 28.5, "LDA": 26.3}, "static_permittivity_11_22_33": {"r²SCAN+rVV10": [22.8, 29.7, 30.2], "r²SCAN": [23.1, 30.5, 31.4], "PBEsol": [24.3, 31.9, 30.6], "LDA": [22.7, 29.1, 27.4]}, "mean_optical_permittivity": {"r²SCAN+rVV10": 5.17, "r²SCAN": 5.13, "PBEsol": 5.65, "LDA": 5.64}, "e33_C_per_m2": {"r²SCAN+rVV10": -2.17, "r²SCAN": -2.02, "PBEsol": -1.99, "LDA": -1.96}, "e31_C_per_m2": {"r²SCAN+rVV10": -2.81, "r²SCAN": -3.17, "PBEsol": -2.53, "LDA": -1.68}, "e32_C_per_m2": {"r²SCAN+rVV10": -2.55, "r²SCAN": -2.55, "PBEsol": -2.34, "LDA": -2.0}, "e15_C_per_m2": {"r²SCAN+rVV10": -0.48, "r²SCAN": -0.53, "PBEsol": -0.47, "LDA": -0.31}, "e24_C_per_m2": {"r²SCAN+rVV10": 0.66, "r²SCAN": 0.65, "PBEsol": 0.73, "LDA": 0.81}, "d33f_pm_per_V": {"r²SCAN+rVV10": -2.29, "r²SCAN": -2.96, "PBEsol": -1.85, "LDA": -1.33}, "C11_C22_C33_GPa": {"r²SCAN+rVV10": [318, 368, 361], "r²SCAN": [280, 363, 363], "PBEsol": [318, 359, 351], "LDA": [383, 386, 367]}, "C23_C13_C12_GPa": {"r²SCAN+rVV10": [110, 80, 113], "r²SCAN": [109, 67, 95], "PBEsol": [112, 87, 118], "LDA": [127, 116, 154]}, "C44_C55_C66_GPa": {"r²SCAN+rVV10": [84, 78, 121], "r²SCAN": [81, 68, 112], "PBEsol": [78, 75, 116], "LDA": [85, 89, 128]}, "gap_eV": {"r²SCAN+rVV10": 3.42, "r²SCAN": 3.44, "PBEsol": 3.03, "LDA": 3.05, "HSE06": 4.69}, "lattice_constants_A": {"r²SCAN+rVV10": [5.267, 5.037, 5.064], "r²SCAN": [5.291, 5.048, 5.079], "PBEsol": [5.251, 5.027, 5.052], "LDA": [5.203, 4.992, 5.011]}, "what_explains_them_in_r²SCAN+rVV10": {"volume_per_cation_site_A3": 33.59, "density_g_per_cm3": 5.958, "by_element": {"Ti": {"coordination": 5.7, "bond_A": 2.005, "bader_charge_e": 2.35, "mean_born_charge_e": 5.3, "shift_against_O_pm_per_MV_per_cm": 1.49, "shift_against_O_pm_per_percent_of_strain": -2.55}, "Zr": {"coordination": 6.7, "bond_A": 2.143, "bader_charge_e": 2.69, "mean_born_charge_e": 5.4, "shift_against_O_pm_per_MV_per_cm": 0.98, "shift_against_O_pm_per_percent_of_strain": -1.37}, "O": {"coordination": 3.4, "bond_A": 2.131, "bader_charge_e": -1.33, "mean_born_charge_e": -2.69}}, "mean_stress_in_the_plane_GPa": -0.3, "anions'_mean_polar_shift_A": 0.281, "effective_polar_frequency_per_cm": 294, "ions'_part_of_the_permittivity_33": {"linear": 25.2, "between fields of ±1 MV/cm": 25.1}, "with_the_ions_clamped": {"e33_C_per_m2": 0.67, "C33_GPa": 427}, "ions'_part_of_e33_C_per_m2": {"linear": -2.84, "between strains of ±0.5%": -2.84}}}, "tetragonal (P4₂/nmc)": {"orientation": "It has its fourfold axis at about 55° to the film's normal.", "mean_static_permittivity": {"r²SCAN+rVV10": 50.3, "r²SCAN": 60.0, "PBEsol": 57.7, "LDA": 43.6}, "static_permittivity_normal_to_the_film": {"r²SCAN+rVV10": 38.0, "r²SCAN": 40.7, "PBEsol": 40.6, "LDA": 37.5}, "static_permittivity's_principal_values": {"r²SCAN+rVV10": [18.7, 45.7, 86.3], "r²SCAN": [18.6, 48.9, 112.6], "PBEsol": [20.1, 48.9, 104.2], "LDA": [20.8, 44.2, 65.6]}, "mean_optical_permittivity": {"r²SCAN+rVV10": 5.14, "r²SCAN": 5.11, "PBEsol": 5.62, "LDA": 5.65}, "gap_eV": {"r²SCAN+rVV10": 3.87, "r²SCAN": 3.88, "PBEsol": 3.45, "LDA": 3.42, "HSE06": 5.16}, "lattice_constants_A": {"r²SCAN+rVV10": [5.089, 5.076, 5.212], "r²SCAN": [5.1, 5.092, 5.242], "PBEsol": [5.077, 5.066, 5.195], "LDA": [5.037, 5.025, 5.117]}, "share_of_Hf_and_Zr_with_eight_bonds_of_those_that_vacancies_allow": {"r²SCAN+rVV10": 0.8, "r²SCAN": 0.73, "PBEsol": 0.8, "LDA": 0.93}, "what_explains_them_in_r²SCAN+rVV10": {"angles_deg": [88.0, 90.4, 91.6], "volume_per_cation_site_A3": 33.63, "density_g_per_cm3": 5.95, "by_element": {"Ti": {"coordination": 4.5, "bond_A": 1.907, "bader_charge_e": 2.34, "mean_born_charge_e": 5.2, "shift_against_O_pm_per_MV_per_cm": 0.59}, "Zr": {"coordination": 6.5, "bond_A": 2.145, "bader_charge_e": 2.7, "mean_born_charge_e": 5.44, "shift_against_O_pm_per_MV_per_cm": 0.54}, "O": {"coordination": 3.2, "bond_A": 2.127, "bader_charge_e": -1.34, "mean_born_charge_e": -2.71}}, "mean_stress_in_the_plane_GPa": 0.3, "anions'_mean_tetragonal_shift_along_a_b_c_A": [0.0, 0.04, 0.3], "effective_polar_frequency_per_cm": 208, "ions'_part_of_the_permittivity_33": {"linear": 14.0, "between fields of ±1 MV/cm": 14.0}}}, "monoclinic (P2₁/c)": {"orientation": "It has its long axis (when stress-free) at about 55° to the film's normal, its twofold axis at about 55° to the film's normal and the normal within its acute angle.", "mean_static_permittivity": {"r²SCAN+rVV10": 27.4, "r²SCAN": 27.8, "PBEsol": 27.4, "LDA": 26.2}, "static_permittivity_normal_to_the_film": {"r²SCAN+rVV10": 23.3, "r²SCAN": 23.4, "PBEsol": 23.8, "LDA": 23.2}, "static_permittivity's_principal_values": {"r²SCAN+rVV10": [17.7, 26.2, 38.5], "r²SCAN": [18.0, 26.8, 38.7], "PBEsol": [18.7, 26.6, 37.1], "LDA": [18.1, 25.2, 35.2]}, "mean_optical_permittivity": {"r²SCAN+rVV10": 4.95, "r²SCAN": 4.93, "PBEsol": 5.39, "LDA": 5.39}, "gap_eV": {"r²SCAN+rVV10": 3.79, "r²SCAN": 3.77, "PBEsol": 3.34, "LDA": 3.38, "HSE06": 5.08}, "lattice_constants_A": {"r²SCAN+rVV10": [5.074, 5.175, 5.398], "r²SCAN": [5.088, 5.189, 5.422], "PBEsol": [5.067, 5.167, 5.39], "LDA": [5.026, 5.13, 5.332]}, "what_explains_them_in_r²SCAN+rVV10": {"angles_deg": [85.0, 88.5, 90.6], "volume_per_cation_site_A3": 35.28, "density_g_per_cm3": 5.672, "by_element": {"Ti": {"coordination": 5.2, "bond_A": 1.96, "bader_charge_e": 2.36, "mean_born_charge_e": 5.29, "shift_against_O_pm_per_MV_per_cm": 0.65}, "Zr": {"coordination": 6.2, "bond_A": 2.127, "bader_charge_e": 2.69, "mean_born_charge_e": 5.38, "shift_against_O_pm_per_MV_per_cm": 0.55}, "O": {"coordination": 3.1, "bond_A": 2.117, "bader_charge_e": -1.33, "mean_born_charge_e": -2.69}}, "mean_stress_in_the_plane_GPa": 2.7, "effective_polar_frequency_per_cm": 290, "ions'_part_of_the_permittivity_33": {"linear": 14.1, "between fields of ±1 MV/cm": 14.1}}}}, "r²SCAN+rVV10_structure_of_the_polar_phase": {"cell_A": [[10.534, -0.007, -0.007], [0.006, 10.074, -0.007], [0.006, -0.007, 10.128]], "fractional_positions": {"Ti": "0.9791 0.9971 0.9978; 0.7709 0.4979 0.7454", "Zr": "0.9842 0.9911 0.5001; 0.0140 0.7614 0.7536; 0.0158 0.7600 0.2481; 0.9820 0.4906 0.9967; 0.9858 0.4924 0.5012; 0.0122 0.2575 0.7488; 0.0149 0.2569 0.2502; 0.7655 0.9899 0.7516; 0.7670 0.9932 0.2465; 0.7374 0.7566 0.9993; 0.7351 0.7583 0.4996; 0.7667 0.4905 0.2515; 0.7336 0.2598 0.9976; 0.7362 0.2617 0.5048; 0.4862 0.9896 0.9993; 0.4857 0.9918 0.5004; 0.5136 0.7550 0.7476; 0.5163 0.7570 0.2504; 0.4846 0.4896 0.0014; 0.4853 0.4914 0.5015; 0.5160 0.2601 0.7516; 0.5171 0.2578 0.2522; 0.2644 0.9916 0.7523; 0.2657 0.9895 0.2503; 0.2329 0.7595 0.0021; 0.2338 0.7584 0.5012; 0.2635 0.4917 0.7508; 0.2648 0.4898 0.2490; 0.2346 0.2542 0.9979; 0.2353 0.2579 0.5003", "O": "0.8644 0.8545 0.8730; 0.8838 0.8555 0.6232; 0.8652 0.8558 0.3714; 0.8916 0.8622 0.1179; 0.9295 0.5887 0.8158; 0.8140 0.5883 0.5769; 0.9327 0.5914 0.3232; 0.8180 0.5913 0.0737; 0.8569 0.3631 0.8677; 0.8852 0.3585 0.6240; 0.8675 0.3545 0.3738; 0.8849 0.3526 0.1208; 0.9347 0.0892 0.8291; 0.8192 0.0930 0.5757; 0.9339 0.0898 0.3209; 0.8198 0.0872 0.0635; 0.6152 0.8853 0.8731; 0.6350 0.8946 0.6241; 0.6166 0.8941 0.3736; 0.6380 0.8908 0.1231; 0.6868 0.6444 0.8136; 0.5644 0.6633 0.5651; 0.6839 0.6582 0.3202; 0.5676 0.6588 0.0673; 0.6110 0.3888 0.8789; 0.6401 0.4001 0.6329; 0.6176 0.3939 0.3787; 0.6348 0.3934 0.1272; 0.6820 0.1558 0.8211; 0.5674 0.1634 0.5689; 0.6863 0.1601 0.3208; 0.5692 0.1563 0.0728; 0.3636 0.8549 0.8748; 0.3842 0.8559 0.6256; 0.3666 0.8545 0.3754; 0.3871 0.8554 0.1247; 0.4328 0.5888 0.8191; 0.3162 0.5902 0.5707; 0.4340 0.5878 0.3184; 0.3150 0.5888 0.0697; 0.3621 0.3559 0.8751; 0.3851 0.3564 0.6255; 0.3664 0.3554 0.3754; 0.3848 0.3529 0.1249; 0.4341 0.0896 0.8206; 0.3166 0.0891 0.5693; 0.4346 0.0894 0.3202; 0.3169 0.0877 0.0681; 0.1089 0.8997 0.8824; 0.1332 0.8943 0.6281; 0.1161 0.8938 0.3768; 0.1374 0.8896 0.1283; 0.1807 0.6614 0.8205; 0.0656 0.6608 0.5713; 0.1833 0.6586 0.3203; 0.0660 0.6555 0.0702; 0.1115 0.3921 0.8732; 0.1347 0.3937 0.6241; 0.1156 0.3933 0.3739; 0.1336 0.3858 0.1226; 0.1843 0.1624 0.8150; 0.0661 0.1599 0.5690; 0.1837 0.1596 0.3172; 0.0631 0.1435 0.0649"}}, "notes_on_the_results": {"doubts": ["In r²SCAN the tetragonal cell has distorted with the cell's own period, and only 73% of the Hf and Zr that could have eight bonds keep them. That can halve its permittivity. The other methods are in a less distorted form.", "In every method the monoclinic cell lies 28 to 36% of the way from the pure phase to the polar phase or the tetragonal phase, so its permittivity can be far from an undistorted one's."]}, "run_times": ["one phase's search with PET-MAD, and its r²SCAN+rVV10 relaxations in our DFT code, 3 runs (96 atoms): 182 to 256 s each on 4 vCPUs (AMD EPYC).", "one phase's search with PET-MAD, and its r²SCAN+rVV10 relaxations in our DFT code, 3 runs (96 atoms): 153 to 259 s each on 8 vCPUs (AMD EPYC).", "one phase's r²SCAN+rVV10 relaxations in our DFT code as a clamped film, with starts and steps from PET-MAD, 3 runs (96 atoms): 161 to 515 s each on 8 vCPUs (AMD EPYC, Intel Xeon).", "r²SCAN+rVV10 relaxations and responses to fields and strains, for 3 phases, in our DFT code (96 atoms): 3,946 s on 16 vCPUs (Intel Xeon).", "the phases relaxed again in r²SCAN, in our DFT code, with steps from PET-MAD (96 atoms): 140 s on 8 vCPUs (AMD EPYC).", "r²SCAN relaxations and responses to fields and strains, for 3 phases, in our DFT code (96 atoms): 1,699 s on 16 vCPUs (Intel Xeon).", "the phases relaxed again in PBEsol, in our DFT code, with steps from PET-MAD (96 atoms): 93 s on 8 vCPUs (AMD EPYC).", "PBEsol relaxations and responses to fields and strains, for 3 phases, in our DFT code (96 atoms): 2,724 s on 16 vCPUs (Intel Xeon).", "the phases relaxed again in LDA, in our DFT code, with steps from PET-MAD (96 atoms): 126 s on 8 vCPUs (AMD EPYC).", "LDA relaxations and responses to fields and strains, for 3 phases, in our DFT code (96 atoms): 664 s on 16 vCPUs (AMD EPYC).", "HSE06 single points in our DFT code, with a search for lower electronic states (96 atoms): 1,111 s on 16 vCPUs (Intel Xeon)."]}